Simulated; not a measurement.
{"formula": "SrFe3O(PO4)3", "space_group": "P2_1/m", "property": "lattice thermal conductivity", "of": {"temperature_K": 300}, "method": {"name": "the phonons' Boltzmann equation with three-phonon, four-phonon and isotope scattering but none by spins, and wave-like tunnelling between branches, on forces from r²SCAN+U", "program": "The DFT code, phono3py 4.13 and FourPhonon 1.3, with our own scripts for the force constants", "known_error": "In our test of r²SCAN near 300 K on 44 crystals that are bonded in three dimensions, it lay typically 13% above single crystals' measured values and 50% above polycrystals', and one in ten was off by a factor of 2. None of those was a metal or a magnet, or held hydrogen."}, "notes": ["The conductivity is a mean over directions, for the perfect lattice as it is at 0 K, whether or not that survives to this temperature.", "The force constants were fitted to the forces in 70 randomly displaced supercells, with Born charges found by perturbation theory with PBEsol+U, on the crystal as relaxed in that, with a U of 3.5 eV on Fe.", "The forces are those of the ferrimagnetic state that was calculated, at 0 K. Heat that the spins carry is left out, and so is their scattering of phonons. That scattering would lower the lattice's part, above all where the spins are disordered. In our test at 300 K, MnF₂, MnO and MnTe, and NiO and Fe₂O₃ with a U, came out at 0.7 to 1.4 times their measured conductivities, but Cr₂O₃ at 3.4 times.", "The strongest bonds set the cubic forces' share, which says little of a loosely held atom.", "The carriers' medians are weighted by the heat that each mode carries, and that of the free path needn't be the product of the other two. These medians follow whichever modes still carry the heat, so more scattering can raise them.", "The carriers' speed along a direction is only its part that way, and the figures that name no direction are of the mean.", "Branches are counted from the lowest at each wavevector.", "The phonons' mesh has 105 wavevectors, and a listed mode's share of the heat is that of all its equivalent wavevectors together. The modes nearest Γ also stand for the longer waves that the mesh misses, so their shares, and those of the lowest frequencies, depend on the mesh. The four-phonon rates are sampled at random, so the lifetime and share of a mode that is scattered mostly that way can be far off.", "Tunnelling between branches is in the conductivity, and is left out of the shares of the heat and of the medians.", "An element's sites are numbered in the order in which the structure lists them.", "The heat capacity and the diffusivity too are the vibrations' alone.", "Wavevectors q are in the reciprocal axes of the conventional cell.", "The remaining notes are on the crystal's structure and ground state.", "In our tests on oxides, the gap in r²SCAN with a U missed measured ones by 0.5 eV on average, and was about as often too wide as too narrow.", "r²SCAN+U can choose the wrong magnetic order, or give one to a crystal that really has none."], "caution": "The crystal's structure or ground state is in some doubt; see the notes after the results.", "structure": {"cell": {"a": 7.594, "b": 6.377, "c": 10.347, "beta": 99.67}, "sites": [["Sr", "2e", 0.3326, 0.25, 0.7983], ["Fe", "2a", 0, 0, 0], ["Fe", "2e", 0.3474, 0.25, 0.1974], ["Fe", "2e", 0.7883, 0.25, 0.44], ["P", "2e", 0.2156, 0.25, 0.4807], ["P", "2e", 0.6857, 0.25, 0.1148], ["P", "2e", 0.7453, 0.25, 0.7626], ["O", "2e", 0.0236, 0.25, 0.4042], ["O", "2e", 0.1228, 0.25, 0.0904], ["O", "2e", 0.3475, 0.25, 0.3861], ["O", "2e", 0.494, 0.25, 0.0395], ["O", "2e", 0.6497, 0.25, 0.2584], ["O", "2e", 0.7973, 0.25, 0.6271], ["O", "2e", 0.9215, 0.25, 0.8662], ["O", "4f", 0.2097, 0.5527, 0.9097], ["O", "4f", 0.2467, 0.0594, 0.5745], ["O", "4f", 0.3686, 0.5613, 0.2119]], "relaxed_in": "r²SCAN+U (U = 2.5 eV on Fe)", "starting_structure": "a measured one from the Crystallography Open Database"}, "values": {"conductivity_W_per_m_K": 2.5, "conductivity_by_axis_W_per_m_K": {"a": 1.8, "b": 4.0, "c": 1.7}, "isotopically_pure_conductivity_W_per_m_K": 2.5, "conductivity_in_100_nm_grains_W_per_m_K": 2.0, "conductivity_by_axis_within_one_100_nm_grain_W_per_m_K": {"a": 1.3, "b": 3.2, "c": 1.5}, "frequency_below_which_heat_is_carried_in_100_nm_grains_cm-1": {"50%": 66, "90%": 218}, "percent_of_heat_by_the_lowest_three_branches_in_100_nm_grains": 56, "lattice_thermal_diffusivity_mm2_per_s": 1.1, "isochoric_heat_capacity_MJ_per_m3_K": 2.27, "heat_carriers": {"median_free_path_nm": 18, "median_speed_km_per_s": 2.7, "median_lifetime_ps": 6.4, "percent_of_heat_capacity_that_carries_half_the_heat": 0.63}, "heat_carriers_along_the_best_direction": {"median_speed_km_per_s": 2.2, "median_lifetime_ps": 5.9, "percent_of_heat_capacity_that_carries_half_the_heat": 0.58}, "heat_carriers_along_the_worst_direction": {"median_speed_km_per_s": 1.7, "median_lifetime_ps": 7.0, "percent_of_heat_capacity_that_carries_half_the_heat": 0.35}, "frequency_below_which_heat_is_carried_cm-1": {"50%": 57, "90%": 186}, "percent_of_heat_by_frequency_cm-1": {"0 to 50": 41, "50 to 100": 36, "100 to 150": 9, "150 to 200": 5, "200 to 250": 3, "250 to 300": 1, "over 300": 5}, "percent_of_heat_by_branch": {"1": 26, "2": 28, "3": 12, "4": 2, "5": 2, "6": 2, "7 to 120": 28}, "modes_that_carry_the_most_heat": [{"branch": 2, "at": "q = (1/5, 0, 0)", "equivalent_wavevectors": 2, "frequency_cm-1": 32, "speed_km_per_s": 3.5, "lifetime_ps": 39, "percent_of_heat": 6.7}, {"branch": 2, "at": "q = (0, 1/7, 0)", "equivalent_wavevectors": 2, "frequency_cm-1": 28, "speed_km_per_s": 3.7, "lifetime_ps": 40, "percent_of_heat": 6.0}, {"branch": 3, "at": "q = (0, 1/7, 0)", "equivalent_wavevectors": 2, "frequency_cm-1": 57, "speed_km_per_s": 6.8, "lifetime_ps": 9.9, "percent_of_heat": 5.1}, {"branch": 1, "at": "q = (0, 1/7, 1/3)", "equivalent_wavevectors": 4, "frequency_cm-1": 43, "speed_km_per_s": 3.3, "lifetime_ps": 16, "percent_of_heat": 4.9}, {"branch": 1, "at": "q = (1/5, 0, 0)", "equivalent_wavevectors": 2, "frequency_cm-1": 29, "speed_km_per_s": 3.3, "lifetime_ps": 26, "percent_of_heat": 4.0}, {"branch": 1, "at": "q = (0, 1/7, 0)", "equivalent_wavevectors": 2, "frequency_cm-1": 25, "speed_km_per_s": 3.4, "lifetime_ps": 27, "percent_of_heat": 3.5}, {"branch": 2, "at": "q = (0, 0, 1/3)", "equivalent_wavevectors": 2, "frequency_cm-1": 32, "speed_km_per_s": 2.8, "lifetime_ps": 24, "percent_of_heat": 3.5}, {"branch": 2, "at": "q = (0, 1/7, 1/3)", "equivalent_wavevectors": 4, "frequency_cm-1": 51, "speed_km_per_s": 3.5, "lifetime_ps": 7.0, "percent_of_heat": 2.4}], "heat_capacity_weighted_anharmonic_linewidth_percent_of_frequency": 2.6, "cubic_forces_at_classical_thermal_displacements_percent_of_harmonic": 14, "four_phonon_percent_of_heat_carrying_phonons_scattering": 17, "tunnelling_percent_of_conductivity": 20}, "ground_state": {"method": "r²SCAN+U", "program": "dft", "energy_above_hull_meV_per_atom": 0, "magnetic_order": "ferrimagnetic", "kind_of_order_is_decided_in_this_method": false}, "notes_on_the_results": {"notes": ["The conductivity would be 21% higher without four-phonon scattering, and 1% lower in the relaxation-time approximation.", "Our own correction for the longest sound waves, which phono3py's mesh samples poorly, gives 14% of the conductivity.", "The grains' walls are taken to scatter every phonon. The conductivity in grains includes 0.50 W/(m K) of tunnelling, which was calculated again with the walls' scattering added to the modes' widths. The values by axis within one grain include tunnelling.", "Tunnelling isn't calculated again for the mean values without four-phonon scattering and with one isotope of each element, but is held at 0.50 W/(m K).", "By the fitted force constants, the lowest optical mode at Γ is 65 cm⁻¹, with 92% of its kinetic energy on O (39% on O9 and 29% on O1); and the lowest mode of the waves that double the cell, at q = (1/2, 0, 1/2), is 31 cm⁻¹, moving the atoms mostly along a, with 43% of its kinetic energy on O (18% on O9), 33% on Fe (31% on Fe3) and 20% on P (18% on P1). Under 40 cm⁻¹ the fit can be off by tens of cm⁻¹, and can hide a weak instability. A mode can be low because its atoms are heavy, so these shares needn't show which atom is held most loosely.", "A separate calculation of its harmonic spectrum, by frozen waves, found no imaginary mode at its own wavevectors.", "The remaining notes are on the crystal's structure and ground state.", "The magnetic order is undecided, since the lowest states are too close to rank with confidence."]}, "run_times": {"this_property": ["Drawing of randomly displaced supercells: 6 s on 4 vCPUs (AMD EPYC).", "r²SCAN+U single point, 74 runs (spin-polarised): from 20 s (160 atoms, 2 k-points) to 4.0 min (200 atoms, 6 k-points) on 16 vCPUs (AMD EPYC), summing to 66 min.", "PBEsol+U single point (40 atoms, 18 k-points, spin-polarised): 22 s on 4 vCPUs (AMD EPYC).", "PBEsol+U single point (40 atoms, 80 k-points, spin-polarised): 34 s on 16 vCPUs (AMD EPYC).", "PBEsol+U relaxation (40 atoms, 18 k-points, spin-polarised, 7 steps): 31 s on 16 vCPUs (AMD EPYC).", "PBEsol+U single point with band energies, 2 runs (40 atoms, 80 k-points, spin-polarised): 56 s (bands at 63 k-points) and 65 s (bands at 62 k-points) on 16 vCPUs (AMD EPYC).", "PBEsol+U DFPT permittivity and Born charges with their ground state (40 atoms, 36 k-points, further k-points of its own for the field's response, spin-polarised): 2.8 min on 16 vCPUs (AMD EPYC).", "phono3py and FourPhonon, phonon Boltzmann transport with three-phonon scattering and randomly sampled four-phonon processes, after a fit of force constants to given forces (40 atoms, 105 three-phonon q-points): 25 min on 16 vCPUs (Intel Xeon).", "Together these used 26 vCPU-hours."]}}